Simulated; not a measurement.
{"what": "Modifying a surface, as before an etch: added HF, on bare monoclinic WO₃(001)", "coverage": "4 HF molecules in the cell, which is 3.7 per nm², or 2 for each (1×1) cell of the unreconstructed face", "series": "The coverage changes, through 1, 2, 3, 4 and 6 in the cell.", "method": "Plane-wave PAW DFT in our DFT code, with a smooth cutoff centred on 570 eV, a Γ-centred 2×2 mesh, a dipole correction, and Gaussian smearing of 0.02 eV, extrapolated to zero. Slabs and gases were relaxed in r²SCAN+rVV10. RPBE, rev-vdW-DF2 and HSE06 are single points on the r²SCAN+rVV10 structures and lattice, and of those only rev-vdW-DF2 has dispersion. The cell keeps the untreated lattice, so a modified layer can be strained. Energies have no zero-point, thermal or spin–orbit terms, and none is a barrier. Each slab's energy had a search for lower electronic states, spin-polarised ones included (a lighter one in HSE06). Each gas is the lowest of a few shapes, in each functional's own lowest spin, which needn't be the measured ground state.", "starting_surface": "W₃₂O₉₆, over 108.5 Å². The slab was cut from the bulk crystal, with 4 layers of octahedra, of which the lowest 2 are held. Half of the outer W keep their upright O. Its back is bare and relaxed. The crystal's relaxed lattice is up to 2.5% from the measured one (Acta Cryst. B 25, 1420), and the slab's W planes lie 3 to 4% further apart than in that relaxed crystal.", "search": "Basin hopping with short anneals, on the learned potentials PET-MAD-XS and PET-MAD-S (1.6), which have no spin, tried 8,192 structures, with the added atoms on the surface, in its bonds and beneath it. The lowest structures with other added elements were also tried here, first on a learned potential. The surface's own atoms could move, but none was added or lost. A structure didn't count if a molecule had come off (but for a hydride that hydrogen bonds hold), if two like added atoms had bonded, if one lay among the held atoms, or if it stood over 6 Å above the starting top. DFT calculated 16 of them and relaxed 10, with PET-MAD-S choosing the optimiser's steps. The lowest in this cell needn't be the real surface's form, nor one that it can reach.", "known_errors": "This surface's values haven't been checked against measurements. On elemental metals, r²SCAN+rVV10 overbound 14 measured adatoms by a mean 12% of their bonds (0.41 eV), and RPBE erred by 5%. Against nine measured enthalpies of reactions among main-group gases, the bare electronic energies were off by a mean 2% (0.16 eV) in r²SCAN+rVV10, 8% in RPBE, 5% in rev-vdW-DF2 and 2% in HSE06. Against four of tungsten's fluorides, which also lack spin–orbit coupling, r²SCAN+rVV10 overbound by a mean 7% (0.9 eV). Removal energies haven't been checked against measurements, and aren't etch rates. They can jump by several eV between coverages, with how well the hole heals. Of about 1,600 whose remaining atoms another calculation also reached, a fifth were over 10% lower with the rest in its lowest known form. RPBE's removal energies can be far below the others'. In one test each on Si, TiN and HfO₂, relaxing the slabs in RPBE at its own volume raised them by 1, 5 and 19% (up to 0.65 eV), which closed under a fifth of that difference. A second search, twice as hard and from another seed, ended over 0.05 eV a cell above or below the first in 3 of 78 plain overlayers, and in 33 of 76 rebuilt layers. Those 33 differed by a median 3% of the mean reaction energy (0.04 eV), and four by over 10%. On the same structures and one k-point, VASP differed from our DFT code by a mean 0.7% in both 173 reaction energies (0.01 eV) and 100 removal energies (0.03 eV).", "lowest_structure_in_r²SCAN+rVV10": "The added atoms lie on the surface, and break none of its back bonds. Still whole: 0 of the 4 HF. Formed, and still on the surface: 2 H₂O (2 bonded to an atom of the surface).", "reaction_energies_eV (negative is downhill)": [{"reaction": "HF(g) → HF(surface, split or whole)", "mean_from_the_starting_surface": {"r²SCAN+rVV10": -1.07, "RPBE": -0.18, "rev-vdW-DF2": -0.85, "HSE06": -0.62}, "methods_on_its_sign": "they agree", "mean_from_3_to_4_in_the_cell": {"r²SCAN+rVV10": -1.13, "RPBE": -0.24, "rev-vdW-DF2": -0.88, "HSE06": -0.7}}], "taking_off_an_atom": {"about": "The energy to take one atom of the surface into the gas, alone or with ligands from within 5 Å. PET-MAD-S ranked up to 12 unlike atoms that have enough within that reach, mostly with only their own and the nearest others, and DFT relaxed what the easiest of those left behind. That had no further search, so each value is an upper bound on its reaction's energy in this cell. A lone atom was taken from a modified site. Bonds and moves are net changes, since a like atom can drop into the hole. Only these products were tried.", "from_this_surface": [{"leaves_as": "WO₂F₂(g)", "its_unpaired_electrons_in_r²SCAN+rVV10": 0, "energy_eV": {"r²SCAN+rVV10": 4.36, "RPBE": 0.92, "rev-vdW-DF2": 3.56, "HSE06": 2.82}, "methods_on_the_sign": "they agree", "bonds_cut": {"W–O": 5, "W–F": 1}, "its_ligands": "It had 3 of its 4 ligands, and took 1 from other atoms.", "atoms_tried": 4, "largest_move_of_the_rest_Å": 1.82}, {"leaves_as": "H₂O(g)", "its_unpaired_electrons_in_r²SCAN+rVV10": 0, "energy_eV": {"r²SCAN+rVV10": 1.39, "RPBE": 0.5, "rev-vdW-DF2": 1.2, "HSE06": 0.98}, "methods_on_the_sign": "they agree", "bonds_cut": {"W–O": 1}, "its_ligands": "It had 2 of its 2 ligands already.", "atoms_tried": 8, "largest_move_of_the_rest_Å": 0.39}]}, "the_modified_layer": {"about": "All in r²SCAN+rVV10, as means over each group. For the surface's own atoms, two numbers are the values before and after the modification. Bonds are judged by distance. A back bond joins two of the starting surface's atoms, other than H and terminal groups, and counts as broken once it's 25% longer or another atom has gone into it. ICOHP (more negative for a stronger covalent bond, and not a bond energy) and the bond order ICOBI come from our DFT code's own, still provisional projection, and compare only between bonds of the same elements. Bader's charges are left out where their basins are in doubt. Löwdin's depend on the projection, and show only trends.", "added_atoms": [{"atoms": "4 F, bonded to 1 W", "height_over_those_Å": 1.79, "Bader_charge_e": -0.65, "Löwdin_charge_e": -0.43, "F–W": {"length_Å": 1.888, "ICOHP_eV": -6.11, "ICOBI": 0.69}}, {"atoms": "4 H, bonded to 1 O", "height_over_those_Å": 0.26, "Bader_charge_e": 0.64, "Löwdin_charge_e": 0.43, "H–O": {"length_Å": 0.975, "ICOHP_eV": -9.16, "ICOBI": 0.74}}], "lowest_and_highest_added_atom_over_the_starting_top_Å": [-0.56, 0.0], "mean_distance_to_the_nearest_like_added_atom_Å": {"H": 1.57, "F": 3.17}, "the_surface's_atoms": [{"atoms": "2 O, bonded to 2 H of the added atoms", "rise_Å": -0.3, "Bader_charge_e": [-0.8, -1.21], "change_of_Löwdin_charge_e": -0.26}, {"atoms": "4 W, bonded to 1 F of the added atoms", "rise_Å": -0.24, "Bader_charge_e": [3.12, 3.24], "change_of_Löwdin_charge_e": 0.06, "back_bonds_an_atom": {"before": 5.0, "kept": 5.0}, "kept_back_bonds": {"to": "O", "length_Å": [1.929, 1.903], "ICOHP_eV": [-6.62, -6.97], "ICOBI": [0.837, 0.883]}}], "broken_back_bonds_in_the_cell": 0}, "levels_eV": {"about": "The edges are the highest filled and lowest empty levels on the mesh, from the vacuum over the top face. The whole slab's are often states of its untreated back, so the upper half's take only levels with a third or more of their weight above about the starting slab's middle, and can jump by 1 eV or more as a level crosses that share. They are a thin slab's, which may be surface states, and aren't the bulk's ionisation energy or electron affinity.", "edges": {"r²SCAN+rVV10": {"before": {"whole_slab": [-8.25, -6.91], "upper_half": [-8.25, -6.83]}, "after": {"whole_slab": [-8.32, -7.02], "upper_half": [-8.32, -6.21]}}, "HSE06": {"before": {"whole_slab": [-9.0, -6.79], "upper_half": [-9.0, -6.71]}, "after": {"whole_slab": [-9.13, -6.94], "upper_half": [-9.13, -6.09]}}}, "rise_of_the_vacuum_level_over_the_held_atoms'_potential": {"r²SCAN+rVV10": 0.09, "RPBE": 0.09, "rev-vdW-DF2": 0.07, "HSE06": 0.13}}, "other_structures": {"others_that_r²SCAN+rVV10_relaxed_to_within_0.01_to_0.2_eV_a_cell": 4, "some_with_other_sites_or_bonds (which needn't be the next lowest)": [{"r²SCAN+rVV10_energy_above_this_one_eV_a_cell": 0.17, "added_atoms": "4 H bonded to 1 O; 3 F bonded to 1 W; 1 F bonded to 2 W, with at least one of those over 0.6 Å above it. Broken bonds of the surface's own: 1."}]}, "structure": {"about": "Relaxed in r²SCAN+rVV10, in Cartesian Å, and without its 100 deepest atoms.", "cell": [[10.416, 0.0, 0.0], [-0.042, 10.416, 0.0], [0.0, 0.0, 35.0]], "added": ["H 0.27 6.70 17.85", "H 5.50 1.49 17.85", "H 5.39 10.35 17.75", "H 0.20 5.14 17.75", "F 6.82 2.96 17.44", "F 1.60 8.16 17.44", "F 9.50 1.26 17.28", "F 4.27 6.47 17.28"], "others": ["O 1.20 3.57 17.55", "O 6.39 8.77 17.55", "O 10.14 5.97 17.54", "O 4.95 0.76 17.54", "O 8.42 7.56 16.04", "O 3.24 2.35 16.04", "O 8.01 5.00 16.03", "O 2.78 10.21 16.03", "W 6.86 8.54 15.92", "W 1.68 3.33 15.92", "O 5.33 4.60 15.87", "O 0.10 9.80 15.87", "O 2.68 5.04 15.77", "O 7.87 10.25 15.77", "W 6.84 3.69 15.72", "W 1.61 8.90 15.72", "W 4.06 6.17 15.41", "W 9.29 0.96 15.41", "O 5.80 7.16 15.37", "O 0.61 1.95 15.37", "W 9.59 6.10 15.34", "W 4.40 0.89 15.34", "O 0.14 4.58 15.30", "O 5.33 9.79 15.30", "O 8.34 2.49 15.24", "O 3.11 7.70 15.23", "O 5.78 2.05 15.22", "O 0.55 7.26 15.22"]}, "run_times": ["r²SCAN+rVV10 relaxation of the starting surface in our DFT code, with other functionals' single points (128 atoms): 674 s on 16 vCPUs (AMD EPYC).", "r²SCAN+rVV10 relaxations of a gas in our DFT code, with other functionals' single points, 3 runs (2 to 5 atoms): 364 to 1,851 s each on 8 vCPUs (AMD EPYC, Intel Xeon).", "relaxations with the treatment undone, on the learned potential PET-MAD-S (1.6): 77 s on 16 vCPUs (AMD EPYC 9755).", "HSE06 single points in our DFT code, from r²SCAN+rVV10's states, 2 runs (128 to 133 atoms): 51 to 128 s each on one H100.", "basin hopping on the learned potentials PET-MAD-XS and PET-MAD-S (1.6), 2 runs (136 atoms): 2,032 to 2,501 s each on 16 vCPUs (AMD EPYC, Intel Xeon).", "r²SCAN+rVV10 relaxations of a coverage's candidates in our DFT code, with other functionals' single points (136 atoms): 4,940 s on 16 vCPUs (Intel Xeon).", "relaxations with a learned potential, and not DFT, 2 runs (136 atoms): 2 s each on one shared H100.", "r²SCAN+rVV10 relaxations of the surfaces that products leave behind, in our DFT code, with other functionals' single points (133 atoms): 1,613 s on 16 vCPUs (AMD EPYC)."]}